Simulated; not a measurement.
{"formula": "K2MgSn2S6", "space_group": "C2/m", "property": "band gap under pressure", "method": {"name": "r²SCAN+rVV10, from cells of slightly less and more volume with the shape and atoms relaxed, at 0 K", "program": "dft", "known_error": "In our tests of r²SCAN on nine mostly stiff crystals without moments, the gap's dE/d ln V was on average 1.0 eV from the measured one and its dE/dP 7 meV per GPa, though a soft crystal's error per GPa can be many times that."}, "notes": ["The slopes leave out spin–orbit coupling, which can change them.", "The remaining notes are on the crystal's structure and ground state.", "The gap in r²SCAN+rVV10 is typically 20 to 30% too narrow, by our tests."], "caution": "Some of these results are doubtful; see the notes after them.", "values": {"gap_slope_with_pressure_meV_per_GPa": 9.8, "gap_slope_with_log_volume_eV": -0.39, "least_direct_gap_slope_with_log_volume_eV": -1.21, "hydrostatic_bulk_modulus_GPa": 40.1}, "structure": {"cell": {"a": 6.476, "b": 11.207, "c": 7.758, "beta": 105.77}, "sites": [["K", "4g", 0, 0.163, 0], ["Mg", "2c", 0, 0, 0.5], ["Sn", "4h", 0, 0.3325, 0.5], ["S", "4i", 0.2797, 0, 0.3099], ["S", "8j", 0.2316, 0.1699, 0.6915]], "relaxed_in": "r²SCAN+rVV10", "starting_structure": "a guess, made by putting other elements into another crystal's structure, and relaxing or resizing it with learned potentials"}, "ground_state": {"method": "r²SCAN+rVV10", "program": "dft", "energy_above_hull_meV_per_atom": 0, "band_gap_eV": 2.16, "band_gap_with_spin_orbit_eV": 2.16, "magnetic_order": "none"}, "notes_on_the_results": {"notes": ["With 2% less and more volume (steps of 0.02 in ln V), and the shape and atoms relaxed, the pressure changes by +0.84 and −0.76 GPa, which is a bulk modulus of 40.1 GPa. Each 1% of volume changes a by 0.22%, b by 0.28% and c by 0.49%, and the angles too.", "The r²SCAN+rVV10 gap changes by +9 meV when squeezed and by −7 meV when stretched, so dE/d ln V is −0.39 eV and dE/dP is 9.8 meV per GPa.", "The least direct gap changes by +25 meV when squeezed and by −23 meV when stretched, so its dE/d ln V is −1.21 eV and its dE/dP is 30.2 meV per GPa.", "A slope of under 1 eV in the volume is within the method's error, so even its sign is unsure."]}, "run_times": {"this_property": ["r²SCAN+rVV10 relaxation in a fixed cell, 7 runs (11 atoms, 180 k-points): from 6 s to 27 s (both of those: 3 steps) on 16 vCPUs, summing to 2.1 min.", "r²SCAN+rVV10 single point with band energies, 3 runs (11 atoms): from 4 s to 12 s (both of those: 36 k-points, bands at 59 k-points) on 16 vCPUs, summing to 27 s.", "Together these used 41 vCPU-minutes."]}}